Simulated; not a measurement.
{"subject": "Diffusion of Ag in place of Ru, with one Ru vacancy, along the coincidence interface of RuAl(110) with Ti-terminated TiN(111)", "series": ["Vacancies, alone or with a guest, diffusing along the coincidence interface of RuAl(110) with Ti-terminated TiN(111), in which the moving element changes", "Diffusion of Ag in place of Ru, with one Ru vacancy, along interfaces of RuAl (CsCl type), in which the liner or cap changes"], "method": "Plane-wave PAW r²SCAN, at a cutoff of 510 eV, with no spin–orbit coupling, zero-point energy, tunnelling or entropy. The periodic cell has 303 sites and one defect, 8.9 Å from its images. Its size is fixed, as are the atoms at its second interface, 12.9 Å away through the RuAl and 9.5 Å on the other side. The perfect crystal's cell has 128 sites, and meshes that are about as dense. The perfect crystal's lowest form was also relaxed in r²SCAN in a cell of 432 sites. That changes its lowest energy by -0.14 eV in r²SCAN, and the segregation energies count from there. PBEsol and RPBE take r²SCAN's change. The perfect crystal's barriers are still the smaller cell's. A learned potential proposed the defect's forms and the hops between them, some of several atoms at once, from 4.5 Å into the RuAl, where heights are negative, to 1.0 Å beyond the interface. The guest wasn't tried on the sites of the TiN or inside that, where it may lie lower. An optimiser of ours then relaxed on r²SCAN's forces the forms that might be lowest, and the forms and saddles of the lowest routes, aiming at 0.03 eV/Å, on 3 k-points and with a Gaussian smearing of 0.25 eV. Those runs had no spin. It passed by those of the host's hops that the potential, corrected by the case's DFT results, put about 0.3 eV or more under their route's top. Hops in which atoms pass from site to site in a ring round the cell, or that take an antisite about half its width from the rest of the defect, were left out. Each relaxed hop was traced from end to end, in steps that move no atom by more than about 1 Å, so a short one may have no points but its ends and its top. No frequencies were calculated. Each energy is a single point on 17 k-points, with a search for lower electronic states, extrapolated from a smearing of 0.15 eV. There the program solves a few k-points and interpolates to the rest, and the search's trials take a coarser mesh. The other methods are such single points on r²SCAN's deciding structures, on 17 k-points, scaled to their own volume of RuAl: PBEsol (480 eV, lengths × 0.9975) and RPBE (480 eV, lengths × 1.0131). Lengths, charges and moments are r²SCAN's. A route is a chain of hops that carries Ag on without end, at least partly along the named direction, and its migration barrier is its highest point over that defect's lowest form. A guest and its vacancy or extra atom travel together, within about half the cell's width, so routes on which they part are left out. Of the host's atoms only Ru was sent from site to site, so forms and routes with antisites weren't sought, though any that turned up count. They could raise or lower the barrier. Each migration barrier counts from the lowest state in its own cell, so where the interface binds the mover it can have a higher one than the crystal and still carry more.", "known_errors": "In random cases without a gap, a second search, twice as hard and on another potential, changed the easiest direction's value by 0.03 eV on average (2% of the mean value), and by over 0.1 eV in 4 of 32, and the other direction's by 0.02 eV on average (1% of the mean value), and by over 0.1 eV in 3 of 32. In tests, mostly of metals' grain boundaries, a new search in a cell of about twice the area changed the easiest direction's value by 0.15 eV on average (8% of the mean value), and by over 0.1 eV in 7 of 12, and the other direction's by 0.13 eV on average (6% of the mean value), and by over 0.1 eV in 3 of 11. One ordered boundary or interface at 0 K isn't a real one, which is more disordered and has many routes. ", "lab_check": "This sort missed its lab check, of activation energies along wires' interfaces. Differences between liners or caps were off by 0.39 eV, or 128% of their measured size. Real liners and caps are often amorphous, and ours are crystals.", "clean_interface": {"method": "r²SCAN", "surface_cells_of_wire_and_partner": [13, 21], "angle_between_their_shortest_lattice_vectors_deg": 11.3, "wire_strain_percent": 0, "partner_principal_strains_percent": [1.7, -1.2], "wire_thickness_A": 12.9, "partner_thickness_A": 9.5, "wire_atoms_in_a_full_layer": 26, "wire_atoms_added_at_the_interface": 0, "wires_outer_layers": [{"atoms": 26, "spacing_from_the_partners_first_layer_A": 2.29}], "pairs_across_the_interface": {"Al-N": {"shortest_A": 3.57}, "Al-Ti": {"shortest_A": 2.63, "within_3.37_A": {"pairs_per_nm2": 20.8, "mean_A": 2.97}}, "Ru-N": {"shortest_A": 3.34}, "Ru-Ti": {"shortest_A": 2.37, "within_3.67_A": {"pairs_per_nm2": 28.1, "mean_A": 2.94}}}, "work_of_separation_J_m2": 4.7, "work_of_parting_one_layer_within_the_wire_J_m2": 4.18, "found_by": "learned potentials' searches over translations and the number of the wire's formula units, with the lowest forms relaxed in r²SCAN. The orientation and termination were chosen, and the interface was kept sharp."}, "in_the_perfect_crystal": [{"defect": "Ag in place of Ru, with one Ru vacancy", "searched": {"PET-MAD": {"starts": 20, "forms": 8, "paths": 9}, "r²SCAN": {"forms": 6, "paths": 4, "further_tops_looked_at": 1}}, "forms": [{"form": "A", "Ag": {"neighbours_A": {"Al": [2.7, 2.7, 2.7, 2.7, 2.7, 2.7, 2.7, 2.7], "Ru": [2.92, 2.92, 2.92, 2.92, 2.96]}, "next_atom_beyond_those_A": 4.21, "Voronoi_volume_A3": 14.8, "from_the_nearest_Ru_site_A": 0.0, "Bader_charge_e": -1.04}, "emptiest_Ru_site_before_it_was_emptied": {"neighbours_A": {"Al": [2.58, 2.58, 2.58, 2.58, 2.58, 2.58, 2.58, 2.58], "Ru": [2.98, 2.98, 2.98, 2.98, 2.98, 2.98]}, "next_atom_beyond_those_A": 4.22, "Voronoi_volume_A3": 13.3}, "nearest_atom_to_that_site_now_A": 2.61, "Ag_to_that_A": 2.98, "over_the_lowest_form_eV": {"r²SCAN": 0.0}}, {"form": "B", "Ag": {"neighbours_A": {"Al": [2.69, 2.69, 2.69, 2.69, 2.69, 2.7, 2.7, 2.7], "Ru": [2.93, 2.93, 2.94, 2.94, 2.94, 2.94]}, "next_atom_beyond_those_A": 4.22, "Voronoi_volume_A3": 14.4, "from_the_nearest_Ru_site_A": 0.0, "Bader_charge_e": -0.95}, "emptiest_Ru_site_before_it_was_emptied": {"neighbours_A": {"Al": [2.58, 2.58, 2.58, 2.58, 2.58, 2.58, 2.58, 2.58], "Ru": [2.98, 2.98, 2.98, 2.98, 2.98, 2.98]}, "next_atom_beyond_those_A": 4.22, "Voronoi_volume_A3": 13.3}, "nearest_atom_to_that_site_now_A": 2.58, "Ag_to_that_A": 5.97, "over_the_lowest_form_eV": {"r²SCAN": 0.08}}, {"form": "C", "Ag": {"neighbours_A": {"Al": [2.69, 2.69, 2.69, 2.69, 2.69, 2.7, 2.7, 2.7], "Ru": [2.93, 2.93, 2.94, 2.94, 2.95, 2.95]}, "next_atom_beyond_those_A": 4.22, "Voronoi_volume_A3": 14.4, "from_the_nearest_Ru_site_A": 0.0, "Bader_charge_e": -0.98}, "emptiest_Ru_site_before_it_was_emptied": {"neighbours_A": {"Al": [2.58, 2.58, 2.58, 2.58, 2.58, 2.58, 2.58, 2.58], "Ru": [2.98, 2.98, 2.98, 2.98, 2.98, 2.98]}, "next_atom_beyond_those_A": 4.22, "Voronoi_volume_A3": 13.3}, "nearest_atom_to_that_site_now_A": 2.55, "Ag_to_that_A": 4.22, "over_the_lowest_form_eV": {"r²SCAN": 0.12}}], "main_hops": [{"hop": 1, "between_forms": ["A", "A"], "atoms_that_move_A": [["Ag", 2.98]], "Ag_at_the_top": {"neighbours_A": {"Al": [2.45, 2.45, 2.45, 2.45]}, "next_atom_beyond_those_A": 3.28, "Voronoi_volume_A3": 18.6, "Bader_charge_e": -0.91}, "top_over_its_two_ends_eV": {"r²SCAN": [1.57, 1.57]}, "top_over_the_lowest_form_eV": {"r²SCAN": 1.57}}, {"hop": 2, "between_forms": ["one that isn't listed", "C"], "atoms_that_move_A": [["Ru", 2.95]], "Ru_at_the_top": {"neighbours_A": {"Al": [2.38, 2.38, 2.38, 2.38]}, "next_atom_beyond_those_A": 3.28, "Voronoi_volume_A3": 17.6, "Bader_charge_e": -1.57}, "top_over_the_lowest_form_eV": {"r²SCAN": 2.17}}, {"hop": 3, "between_forms": ["A", "C"], "atoms_that_move_A": [["Ru", 2.95]], "Ru_at_the_top": {"neighbours_A": {"Al": [2.38, 2.38, 2.39, 2.39]}, "next_atom_beyond_those_A": 3.26, "Voronoi_volume_A3": 17.8, "Bader_charge_e": -1.59}, "top_over_its_two_ends_eV": {"r²SCAN": [2.26, 2.15]}, "top_over_the_lowest_form_eV": {"r²SCAN": 2.26}}], "lowest_route_in_any_direction": {"hops_in_a_repeat": 9, "repeat_A": 2.98, "highest_hop": 3, "migration_barrier_eV": {"r²SCAN": 2.26, "PBEsol": 2.33, "RPBE": 2.09}}}], "at_the_interface": [{"defect": "Ag in place of Ru, with one Ru vacancy", "searched": {"PET-MAD": {"starts": 292, "forms": 261, "paths": 820}, "r²SCAN": {"forms": 50, "paths": 26, "further_tops_looked_at": 12}}, "forms": [{"form": "A", "Ag": {"height_A": -3.22, "neighbours_A": {"Al": [2.61, 2.67, 2.69, 2.7, 2.7, 2.73, 2.74, 2.74], "Ru": [2.91, 2.91, 2.96, 2.99, 3.0, 3.03]}, "next_atom_beyond_those_A": 4.16, "Voronoi_volume_A3": 14.5, "from_the_nearest_Ru_site_A": 0.02, "Bader_charge_e": -1.0}, "emptiest_Ru_site_before_it_was_emptied": {"height_A": -3.42, "neighbours_A": {"Al": [2.44, 2.48, 2.54, 2.57, 2.58, 2.59, 2.6, 2.6], "Ru": [2.89, 2.94, 2.97, 2.98, 3.09, 3.16]}, "next_atom_beyond_those_A": 4.13, "Voronoi_volume_A3": 12.9}, "nearest_atom_to_that_site_now_A": 2.32, "Ag_to_that_A": 7.27, "over_the_lowest_form_eV": {"r²SCAN": 0.0}}, {"form": "B", "Ag": {"height_A": -3.26, "neighbours_A": {"Al": [2.61, 2.67, 2.68, 2.68, 2.69, 2.7, 2.72, 2.74], "Ru": [2.87, 2.93, 2.96, 2.99, 3.01]}, "next_atom_beyond_those_A": 4.17, "Voronoi_volume_A3": 14.7, "from_the_nearest_Ru_site_A": 0.04, "Bader_charge_e": -1.16}, "emptiest_Ru_site_before_it_was_emptied": {"height_A": -3.42, "neighbours_A": {"Al": [2.44, 2.48, 2.54, 2.57, 2.58, 2.59, 2.6, 2.6], "Ru": [2.89, 2.94, 2.97, 2.98, 3.09, 3.16]}, "next_atom_beyond_those_A": 4.13, "Voronoi_volume_A3": 12.9}, "nearest_atom_to_that_site_now_A": 2.34, "Ag_to_that_A": 2.97, "over_the_lowest_form_eV": {"r²SCAN": 0.08}}, {"form": "C", "Ag": {"height_A": -1.07, "neighbours_A": {"Al": [2.63, 2.65, 2.72, 2.74, 2.74, 2.77], "Ti": [2.78, 2.85, 2.99], "Ru": [2.82, 2.95, 2.95]}, "next_atom_beyond_those_A": 3.41, "Voronoi_volume_A3": 15.5, "from_the_nearest_Ru_site_A": 0.13, "Bader_charge_e": -1.23}, "emptiest_Ru_site_before_it_was_emptied": {"height_A": -3.27, "neighbours_A": {"Al": [2.49, 2.57, 2.57, 2.58, 2.58, 2.59, 2.59, 2.6], "Ru": [2.92, 2.96, 3.0, 3.01, 3.03, 3.16]}, "next_atom_beyond_those_A": 4.17, "Voronoi_volume_A3": 13.2}, "nearest_atom_to_that_site_now_A": 2.48, "Ag_to_that_A": 3.03, "over_the_lowest_form_eV": {"r²SCAN": 0.33}}, {"form": "D", "Ag": {"height_A": -3.28, "neighbours_A": {"Al": [2.61, 2.67, 2.68, 2.7, 2.7, 2.7, 2.71, 2.73], "Ru": [2.87, 2.9, 2.96, 2.96, 2.97, 3.12]}, "next_atom_beyond_those_A": 4.17, "Voronoi_volume_A3": 14.4, "from_the_nearest_Ru_site_A": 0.02, "Bader_charge_e": -1.02}, "emptiest_Ru_site_before_it_was_emptied": {"height_A": -3.33, "neighbours_A": {"Al": [2.47, 2.52, 2.57, 2.57, 2.58, 2.6, 2.6, 2.61], "Ru": [2.92, 2.95, 2.98, 2.99, 3.1, 3.17]}, "next_atom_beyond_those_A": 4.15, "Voronoi_volume_A3": 13.2}, "nearest_atom_to_that_site_now_A": 2.36, "Ag_to_that_A": 4.21, "over_the_lowest_form_eV": {"r²SCAN": 0.4}}, {"form": "E", "Ag": {"height_A": -3.31, "neighbours_A": {"Al": [2.63, 2.68, 2.68, 2.68, 2.69, 2.7, 2.7, 2.77], "Ru": [2.86, 2.89, 2.93, 2.94, 2.95]}, "next_atom_beyond_those_A": 4.17, "Voronoi_volume_A3": 14.6, "from_the_nearest_Ru_site_A": 0.05, "Bader_charge_e": -1.06}, "emptiest_Ru_site_before_it_was_emptied": {"height_A": -0.98, "neighbours_A": {"Al": [2.54, 2.56, 2.61, 2.67, 2.69, 2.69], "Ti": [2.62, 2.65, 3.02], "Ru": [2.94, 3.03, 3.04, 3.16]}, "next_atom_beyond_those_A": 3.37, "Voronoi_volume_A3": 14.2}, "nearest_atom_to_that_site_now_A": 2.46, "Ag_to_that_A": 3.21, "over_the_lowest_form_eV": {"r²SCAN": 0.6}}, {"form": "F", "Ag": {"height_A": -3.28, "neighbours_A": {"Al": [2.61, 2.68, 2.68, 2.68, 2.7, 2.7, 2.71, 2.72], "Ru": [2.87, 2.9, 2.95, 2.97, 2.97, 3.18]}, "next_atom_beyond_those_A": 4.16, "Voronoi_volume_A3": 14.4, "from_the_nearest_Ru_site_A": 0.03, "Bader_charge_e": -1.02}, "emptiest_Ru_site_before_it_was_emptied": {"height_A": -1.0, "neighbours_A": {"Al": [2.53, 2.58, 2.66, 2.67, 2.7, 2.74], "Ti": [2.61, 2.72, 2.93], "Ru": [2.85, 2.94, 3.1, 3.18]}, "next_atom_beyond_those_A": 3.34, "Voronoi_volume_A3": 14.3}, "nearest_atom_to_that_site_now_A": 2.4, "Ag_to_that_A": 4.29, "over_the_lowest_form_eV": {"r²SCAN": 0.84}}], "main_hops": [{"hop": 1, "between_forms": ["E", "C"], "atoms_that_move_A": [["Ag", 3.08]], "Ag_at_the_top": {"height_A": -2.23, "neighbours_A": {"Al": [2.4, 2.42, 2.46, 2.48]}, "next_atom_beyond_those_A": 3.13, "Voronoi_volume_A3": 18.9, "Bader_charge_e": -0.95}, "top_over_its_two_ends_eV": {"r²SCAN": [1.75, 2.02]}, "top_over_the_lowest_form_eV": {"r²SCAN": 2.36}}, {"hop": 2, "between_forms": ["one that isn't listed", "one that isn't listed"], "atoms_that_move_A": [["Ru", 2.97]], "Ru_at_the_top": {"height_A": -2.29, "neighbours_A": {"Al": [2.36, 2.38, 2.4, 2.42]}, "next_atom_beyond_those_A": 3.12, "Voronoi_volume_A3": 17.9, "Bader_charge_e": -1.67}, "top_over_the_lowest_form_eV": {"r²SCAN": 3.04}}, {"hop": 3, "between_forms": ["F", "D"], "atoms_that_move_A": [["Ru", 3.08]], "Ru_at_the_top": {"height_A": -2.22, "neighbours_A": {"Al": [2.38, 2.39, 2.41, 2.42]}, "next_atom_beyond_those_A": 3.12, "Voronoi_volume_A3": 18.2, "Bader_charge_e": -1.57}, "top_over_its_two_ends_eV": {"r²SCAN": [2.23, 2.66]}, "top_over_the_lowest_form_eV": {"r²SCAN": 3.07}}], "lowest_route_along_[001]": {"hops_in_a_repeat": 21, "repeat_A": {"[001]": 2.98, "[1-10]": 8.44}, "highest_hop": 3, "migration_barrier_eV": {"r²SCAN": 3.07, "PBEsol": 3.04, "RPBE": 2.81}}, "lowest_route_along_[1-10]": {"hops_in_a_repeat": 21, "repeat_A": {"[001]": 2.98, "[1-10]": 8.44}, "highest_hop": 3, "migration_barrier_eV": {"r²SCAN": 3.07, "PBEsol": 3.04, "RPBE": 2.81}}}], "result": {"in the perfect crystal": {"migration_barrier_eV": {"r²SCAN": 2.26, "PBEsol": 2.33, "RPBE": 2.09}}, "along [001]": {"migration_barrier_eV": {"r²SCAN": 3.07, "PBEsol": 3.04, "RPBE": 2.81}}, "along [1-10]": {"migration_barrier_eV": {"r²SCAN": 3.07, "PBEsol": 3.04, "RPBE": 2.81}}, "segregation_energy_eV_negative_if_bound": {"r²SCAN": -0.03, "PBEsol": -0.16, "RPBE": -0.08}, "easiest_top_over_the_lowest_state_in_the_perfect_crystal_eV": {"r²SCAN": 3.03, "PBEsol": 2.88, "RPBE": 2.73}, "easiest_direction_less_the_perfect_crystal_eV": {"r²SCAN": 0.8, "PBEsol": 0.71, "RPBE": 0.72}, "agreement": "The methods agree on the sign. In r²SCAN, PBEsol and RPBE the migration barrier is higher along the interface. They span 0.09 eV, or 11% of the largest.", "with_the_segregation_energy_counted": {"about": "That difference plus the segregation energy is the change in the activation energy of the flux that this defect carries, while it's dilute and in equilibrium with the perfect crystal. A strongly bound one soon fills its sites, and then gains less. Another defect may carry more.", "easiest_direction_less_the_perfect_crystal_eV": {"r²SCAN": 0.77, "PBEsol": 0.56, "RPBE": 0.64}, "agreement": "The methods agree on the sign. In r²SCAN, PBEsol and RPBE that flux has a higher activation energy along the interface. They span 0.21 eV, or 27% of the largest."}, "log10_rates": {"about": "The common logarithm of (kT/h) exp(−E/kT), per second, with that migration barrier as E. The prefactor is assumed, and entropies and correlation are left out, so it may be off by a few powers of ten. It's for a defect that is already there.", "at_100_C": {"easiest direction": {"r²SCAN": -28.6, "PBEsol": -28.2, "RPBE": -25.1, "spread": 3.5}, "perfect crystal": {"r²SCAN": -17.6, "PBEsol": -18.6, "RPBE": -15.3, "spread": 3.3}}, "at_400_C": {"easiest direction": {"r²SCAN": -9.8, "PBEsol": -9.6, "RPBE": -7.9, "spread": 1.9}, "perfect crystal": {"r²SCAN": -3.8, "PBEsol": -4.3, "RPBE": -2.5, "spread": 1.8}}}}, "structures": {"of": "Ag in place of Ru, with one Ru vacancy, at the interface, relaxed in r²SCAN", "cell_A": [[-2.9827, 8.4365, 0.0], [-17.8964, -4.2182, 0.0], [0.049, 0.2962, 22.4024]], "interface_at_z_A": 11.2, "symbols": "Al Al Al Al Al Al Al Al Al Al Al Al Al N N N N N N N N N N N N N N N N N N N N N Ti Ti Ti Ti Ti Ti Ti Ti Ti Ti Ti Ti Ti Ti Ti Ti Ti Ti Ti Ti Ti Ru Ru Ru Ru Ru Ru Ru Ru Ru Ru Ru Ru Ru Al Al Al Al Al Al Al Al Al Al Al Al Al Al Al Al Al Al Al Al Al Al Al Al Al Al Al Al Al Al Al Al Al Al Al Al Al Al Al Al Al Al Al Al Al Al Al Al Al Al Al Al Al Al Al Al Al Al Al Al Al Al Al Al Al Ti Ti Ti Ti Ti Ti Ti Ti Ti Ti Ti Ti Ti Ti Ti Ti Ti Ti Ti Ti Ti N N N N N N N N N N N N N N N N N N N N N Ti Ti Ti Ti Ti Ti Ti Ti Ti Ti Ti Ti Ti Ti Ti Ti Ti Ti Ti Ti Ti N N N N N N N N N N N N N N N N N N N N N Ti Ti Ti Ti Ti Ti Ti Ti Ti Ti Ti Ti Ti Ti Ti Ti Ti Ti Ti Ti Ti Ru Ru Ru Ru Ru Ru Ru Ru Ru Ru Ru Ru Ru Ru Ru Ru Ru Ru Ru Ru Ru Ru Ru Ru Ru Ru Ru Ru Ru Ru Ru Ru Ru Ru Ru Ru Ru Ru Ru Ru Ru Ru Ru Ru Ru Ru Ru Ru Ru Ru Ru Ru Ru Ru Ru Ru Ru Ru Ru Ru Ru Ru Ru Ag", "lowest_form_A": [[4.03, -1.59, 21.94], [6.95, -5.81, 21.9], [7.13, -1.67, 21.92], [10.02, -5.96, 21.93], [10.15, -1.69, 21.92], [10.09, 2.45, 22.09], [13.08, -1.67, 21.99], [12.99, 2.6, 22.22], [15.88, -1.57, 22.02], [15.89, 2.76, 22.1], [18.79, -1.5, 21.97], [0.96, -1.46, 21.97], [3.88, -5.7, 21.92], [9.23, -0.11, 18.36], [12.22, -0.7, 18.42], [15.25, -1.31, 18.45], [4.32, -1.76, 18.39], [7.28, -2.34, 18.38], [10.26, -2.91, 18.4], [13.26, -3.51, 18.44], [16.29, -4.15, 18.46], [17.26, 0.86, 18.39], [2.36, -3.97, 18.36], [5.34, -4.56, 18.34], [8.31, -5.13, 18.35], [11.27, -5.74, 18.42], [11.25, 2.1, 18.47], [14.26, 1.48, 18.45], [18.28, -1.94, 18.45], [3.39, -6.77, 18.4], [6.34, -7.37, 18.36], [6.27, 0.48, 18.34], [16.31, 3.66, 18.43], [1.38, -1.17, 18.41], [7.88, 1.0, 19.54], [10.84, 0.4, 19.61], [13.87, -0.18, 19.61], [3.0, -0.6, 19.55], [5.92, -1.18, 19.51], [8.88, -1.78, 19.5], [11.91, -2.39, 19.59], [14.98, -3.02, 19.61], [15.96, 1.95, 19.55], [18.94, 1.32, 19.56], [4.02, -3.47, 19.6], [6.99, -4.0, 19.59], [9.95, -4.54, 19.56], [12.9, -5.14, 19.56], [12.93, 2.61, 19.59], [16.93, -0.79, 19.58], [20.0, -1.41, 19.52], [5.09, -6.22, 19.53], [7.98, -6.8, 19.52], [18.03, -3.61, 19.62], [17.98, 4.23, 19.57], [2.46, -3.58, 21.7], [2.43, 0.59, 21.65], [5.5, -3.69, 21.69], [5.54, 0.42, 21.64], [8.54, -3.8, 21.67], [8.69, 0.41, 21.73], [11.52, -3.85, 21.67], [11.71, 0.44, 21.82], [14.39, -3.86, 21.79], [14.58, 0.6, 21.77], [17.24, -3.67, 21.85], [17.43, 0.62, 21.72], [20.23, -3.58, 21.75], [3.97, 0.22, 1.49], [6.97, -4.03, 1.5], [6.99, 0.16, 1.51], [9.97, -4.07, 1.52], [9.98, 0.14, 1.59], [12.92, -4.05, 1.61], [12.98, 0.18, 1.66], [15.86, -4.0, 1.68], [15.91, 0.23, 1.62], [18.83, -3.96, 1.63], [18.86, 0.26, 1.53], [3.93, -8.17, 1.54], [3.94, -3.97, 1.5], [6.95, -6.13, 3.64], [6.96, -1.92, 3.66], [9.95, -6.14, 3.68], [9.95, -1.93, 3.7], [9.92, 2.31, 3.79], [12.92, -1.91, 3.77], [12.92, 2.32, 3.84], [15.9, -1.9, 3.79], [15.91, 2.32, 3.81], [18.88, -1.9, 3.74], [0.99, -1.88, 3.72], [3.96, -6.12, 3.68], [3.97, -1.9, 3.67], [6.96, -4.02, 5.68], [6.95, 0.2, 5.77], [9.92, -4.01, 5.75], [9.92, 0.22, 5.82], [12.92, -3.99, 5.82], [12.84, 0.2, 5.77], [15.89, -4.01, 5.88], [15.98, 0.2, 5.76], [18.9, -4.04, 5.84], [18.89, 0.18, 5.8], [1.01, 0.19, 5.77], [3.95, -4.03, 5.69], [3.97, 0.19, 5.74], [6.89, -1.85, 7.85], [9.94, -6.14, 7.91], [9.88, -1.86, 7.9], [9.9, 2.34, 8.0], [12.8, -1.94, 8.01], [12.82, 2.41, 8.02], [15.99, -2.0, 8.02], [16.01, 2.35, 8.0], [18.93, -1.96, 7.98], [1.02, -1.96, 7.97], [4.03, -6.17, 7.89], [3.96, -1.92, 7.89], [6.97, -6.15, 7.81], [6.85, 0.26, 9.93], [9.77, -3.89, 9.75], [9.79, 0.29, 10.01], [12.86, -3.88, 10.0], [12.68, 0.25, 10.12], [15.97, -4.04, 10.02], [15.97, 0.18, 10.06], [19.03, -4.13, 10.0], [18.95, 0.07, 9.95], [1.15, 0.11, 9.95], [4.06, -4.16, 9.82], [4.02, 0.14, 9.89], [7.0, -3.99, 9.6], [12.93, 2.61, 12.33], [15.9, 2.08, 12.33], [18.88, 1.52, 12.35], [8.02, 1.03, 12.33], [11.02, 0.41, 12.45], [14.01, -0.18, 12.42], [16.94, -0.79, 12.4], [19.84, -1.39, 12.34], [2.99, -0.59, 12.34], [6.05, -1.19, 12.3], [9.07, -1.77, 12.31], [12.04, -2.37, 12.37], [14.91, -3.02, 12.36], [17.82, -3.6, 12.39], [17.82, 4.25, 12.4], [3.96, -3.32, 12.37], [6.98, -3.98, 12.29], [10.02, -4.65, 12.34], [12.96, -5.27, 12.36], [4.88, -6.2, 12.28], [7.95, -6.8, 12.28], [12.64, 0.96, 13.55], [15.61, 0.38, 13.54], [18.55, -0.21, 13.52], [7.7, -0.67, 13.49], [10.69, -1.26, 13.55], [13.65, -1.85, 13.57], [16.56, -2.46, 13.55], [19.51, -3.05, 13.51], [2.66, -2.24, 13.53], [5.67, -2.86, 13.46], [8.66, -3.47, 13.43], [11.64, -4.07, 13.5], [14.6, -4.68, 13.56], [14.58, 3.18, 13.57], [17.56, 2.59, 13.56], [3.62, -5.04, 13.48], [6.62, -5.67, 13.43], [9.64, -6.29, 13.47], [9.66, 1.54, 13.52], [1.64, 0.56, 13.46], [4.67, -0.06, 13.46], [11.3, 2.08, 14.74], [14.27, 1.49, 14.73], [17.24, 0.92, 14.72], [6.31, 0.49, 14.67], [9.31, -0.12, 14.73], [12.31, -0.72, 14.77], [15.27, -1.32, 14.76], [18.24, -1.92, 14.73], [1.36, -1.1, 14.71], [4.35, -1.73, 14.68], [7.34, -2.36, 14.65], [10.31, -2.94, 14.69], [13.27, -3.54, 14.74], [16.24, -4.13, 14.77], [16.25, 3.71, 14.75], [2.31, -3.92, 14.7], [5.31, -4.54, 14.66], [8.31, -5.14, 14.66], [11.3, -5.75, 14.7], [3.32, -6.74, 14.68], [6.29, -7.35, 14.64], [10.95, 0.43, 15.98], [13.94, -0.18, 16.0], [16.92, -0.79, 15.99], [5.98, -1.2, 15.91], [8.96, -1.8, 15.93], [11.95, -2.4, 15.98], [14.93, -2.99, 16.01], [17.91, -3.6, 15.99], [18.91, 1.42, 15.96], [4.0, -3.41, 15.92], [6.98, -4.01, 15.9], [9.96, -4.61, 15.93], [12.94, -5.2, 15.98], [12.94, 2.63, 16.01], [15.92, 2.03, 15.99], [19.91, -1.4, 15.96], [5.0, -6.22, 15.92], [7.97, -6.82, 15.9], [7.97, 1.02, 15.94], [17.92, 4.24, 15.96], [3.01, -0.59, 15.93], [9.61, 1.56, 17.22], [12.58, 0.98, 17.26], [15.58, 0.35, 17.24], [4.65, -0.06, 17.15], [7.61, -0.66, 17.15], [10.61, -1.25, 17.19], [13.61, -1.86, 17.24], [16.61, -2.46, 17.27], [17.61, 2.54, 17.21], [2.68, -2.3, 17.2], [5.66, -2.87, 17.19], [8.62, -3.46, 17.18], [11.6, -4.05, 17.21], [14.6, -4.67, 17.24], [14.62, 3.16, 17.25], [18.57, -0.28, 17.21], [3.68, -5.09, 17.17], [6.67, -5.68, 17.14], [9.64, -6.27, 17.17], [19.59, -3.08, 17.23], [1.69, 0.54, 17.19], [2.46, -1.86, 1.56], [5.43, -6.1, 1.53], [5.48, -1.91, 1.54], [8.46, -6.16, 1.52], [8.49, -1.95, 1.55], [11.45, -6.18, 1.6], [11.46, -1.94, 1.6], [11.44, 2.28, 1.74], [14.42, -1.91, 1.64], [14.42, 2.34, 1.74], [17.37, -1.87, 1.64], [17.37, 2.38, 1.64], [2.44, -6.06, 1.58], [2.48, 0.22, 3.63], [5.45, -4.02, 3.6], [5.47, 0.19, 3.63], [8.46, -4.03, 3.64], [8.44, 0.18, 3.68], [11.43, -4.03, 3.68], [11.41, 0.19, 3.71], [14.4, -4.01, 3.75], [14.42, 0.21, 3.75], [17.39, -4.01, 3.76], [17.42, 0.22, 3.68], [20.37, -4.0, 3.69], [2.46, -4.0, 3.64], [5.48, -6.13, 5.76], [5.46, -1.92, 5.77], [8.45, -6.12, 5.77], [8.43, -1.91, 5.8], [11.4, -6.1, 5.85], [11.4, -1.9, 5.85], [11.41, 2.33, 5.9], [14.41, -1.86, 5.93], [14.42, 2.27, 5.94], [17.41, -1.92, 5.88], [17.42, 2.3, 5.86], [2.49, -6.15, 5.82], [2.48, -1.92, 5.8], [5.46, -4.04, 7.76], [5.45, 0.23, 7.88], [8.43, 0.21, 7.93], [11.37, -4.0, 7.9], [11.43, 0.24, 7.97], [14.37, -3.95, 8.01], [5.69, -6.15, 10.04], [17.44, -4.07, 7.99], [17.38, 0.16, 7.96], [20.44, -4.05, 7.94], [2.5, -4.08, 7.89], [2.5, 0.16, 7.88], [5.38, -2.01, 10.13], [8.48, -5.98, 10.1], [8.23, -1.86, 10.11], [11.36, -6.0, 10.24], [11.19, -1.86, 10.17], [11.36, 2.42, 10.24], [14.39, -1.8, 10.24], [14.41, 2.22, 10.2], [17.5, -2.0, 10.27], [17.46, 2.2, 10.21], [2.68, -6.25, 10.17], [2.5, -2.03, 10.2], [14.39, 0.21, 7.98]], "top_of_the_easiest_route_A": [[4.03, -1.59, 21.94], [6.95, -5.81, 21.9], [7.13, -1.67, 21.92], [10.02, -5.96, 21.93], [10.15, -1.69, 21.92], [10.09, 2.45, 22.09], [13.08, -1.67, 21.99], [12.99, 2.6, 22.22], [15.88, -1.57, 22.02], [15.89, 2.76, 22.1], [18.79, -1.5, 21.97], [0.96, -1.46, 21.97], [3.88, -5.7, 21.92], [9.23, -0.11, 18.36], [12.22, -0.7, 18.42], [15.25, -1.31, 18.45], [4.32, -1.76, 18.39], [7.28, -2.34, 18.38], [10.26, -2.91, 18.4], [13.26, -3.51, 18.44], [16.29, -4.15, 18.46], [17.26, 0.86, 18.39], [2.36, -3.97, 18.36], [5.34, -4.56, 18.34], [8.31, -5.13, 18.35], [11.27, -5.74, 18.42], [11.25, 2.1, 18.47], [14.26, 1.48, 18.45], [18.28, -1.94, 18.45], [3.39, -6.77, 18.4], [6.34, -7.37, 18.36], [6.27, 0.48, 18.34], [16.31, 3.66, 18.43], [1.38, -1.17, 18.41], [7.88, 1.0, 19.54], [10.84, 0.4, 19.61], [13.87, -0.18, 19.61], [3.0, -0.6, 19.55], [5.92, -1.18, 19.51], [8.88, -1.78, 19.5], [11.91, -2.39, 19.59], [14.98, -3.02, 19.61], [15.96, 1.95, 19.55], [18.94, 1.32, 19.56], [4.02, -3.47, 19.6], [6.99, -4.0, 19.59], [9.95, -4.54, 19.56], [12.9, -5.14, 19.56], [12.93, 2.61, 19.59], [16.93, -0.79, 19.58], [20.0, -1.41, 19.52], [5.09, -6.22, 19.53], [7.98, -6.8, 19.52], [18.03, -3.61, 19.62], [17.98, 4.23, 19.57], [2.46, -3.58, 21.7], [2.43, 0.59, 21.65], [5.5, -3.69, 21.69], [5.54, 0.42, 21.64], [8.54, -3.8, 21.67], [8.69, 0.41, 21.73], [11.52, -3.85, 21.67], [11.71, 0.44, 21.82], [14.39, -3.86, 21.79], [14.58, 0.6, 21.77], [17.24, -3.67, 21.85], [17.43, 0.62, 21.72], [20.23, -3.58, 21.75], [3.97, 0.21, 1.48], [6.98, -4.04, 1.49], [7.0, 0.16, 1.5], [9.98, -4.07, 1.51], [10.0, 0.14, 1.59], [12.93, -4.05, 1.6], [12.98, 0.19, 1.66], [15.85, -4.0, 1.66], [15.92, 0.24, 1.63], [18.84, -3.95, 1.62], [18.86, 0.26, 1.57], [3.92, -8.17, 1.54], [3.94, -3.98, 1.52], [6.96, -6.13, 3.65], [6.99, -1.92, 3.63], [9.95, -6.14, 3.68], [9.96, -1.92, 3.7], [9.94, 2.3, 3.77], [12.94, -1.91, 3.76], [12.92, 2.31, 3.83], [15.91, -1.88, 3.79], [15.9, 2.34, 3.78], [18.87, -1.88, 3.75], [1.0, -1.89, 3.72], [3.98, -6.11, 3.68], [3.97, -1.91, 3.65], [6.95, -4.03, 5.7], [6.97, 0.21, 5.73], [9.96, -4.0, 5.73], [9.93, 0.21, 5.8], [12.93, -4.0, 5.83], [12.92, 0.21, 5.86], [15.93, -4.0, 5.87], [15.92, 0.2, 5.87], [18.82, -4.0, 5.74], [18.89, 0.22, 5.83], [1.07, 0.2, 5.68], [4.0, -4.01, 5.72], [4.0, 0.21, 5.71], [6.93, -1.88, 7.83], [9.97, -6.08, 7.89], [9.89, -1.86, 7.9], [9.92, 2.35, 8.0], [12.89, -1.88, 8.0], [12.93, 2.32, 8.01], [15.93, -1.92, 8.02], [15.87, 2.22, 7.99], [18.9, -1.81, 8.0], [0.94, -1.91, 7.8], [4.08, -6.09, 7.92], [4.13, -1.81, 7.74], [7.0, -6.13, 7.81], [6.88, 0.24, 9.91], [9.86, -3.88, 9.8], [9.78, 0.26, 9.98], [12.9, -3.89, 9.98], [12.8, 0.24, 9.99], [15.94, -4.08, 10.01], [15.88, 0.16, 10.0], [19.03, -4.2, 10.1], [18.74, -0.1, 10.16], [1.23, -0.04, 10.03], [4.34, -4.43, 10.06], [4.15, 0.07, 9.88], [6.99, -4.07, 9.71], [12.92, 2.6, 12.34], [15.89, 2.08, 12.33], [18.83, 1.51, 12.37], [8.0, 1.01, 12.32], [11.03, 0.4, 12.41], [14.0, -0.2, 12.4], [16.92, -0.8, 12.4], [19.85, -1.39, 12.37], [2.99, -0.54, 12.35], [6.03, -1.19, 12.29], [9.06, -1.78, 12.3], [12.04, -2.39, 12.37], [14.93, -3.03, 12.4], [17.82, -3.61, 12.41], [17.83, 4.26, 12.41], [3.98, -3.32, 12.38], [6.97, -3.99, 12.32], [10.0, -4.67, 12.36], [12.95, -5.29, 12.35], [4.88, -6.2, 12.31], [7.91, -6.79, 12.29], [12.64, 0.95, 13.54], [15.59, 0.38, 13.54], [18.54, -0.21, 13.54], [7.68, -0.68, 13.49], [10.68, -1.27, 13.54], [13.65, -1.86, 13.58], [16.57, -2.45, 13.57], [19.51, -3.04, 13.53], [2.64, -2.23, 13.46], [5.65, -2.85, 13.47], [8.66, -3.48, 13.44], [11.63, -4.08, 13.49], [14.59, -4.69, 13.56], [14.58, 3.16, 13.58], [17.55, 2.59, 13.56], [3.62, -5.03, 13.5], [6.61, -5.66, 13.46], [9.63, -6.3, 13.48], [9.65, 1.53, 13.51], [1.63, 0.57, 13.48], [4.65, -0.06, 13.45], [11.3, 2.07, 14.73], [14.26, 1.48, 14.73], [17.23, 0.91, 14.73], [6.3, 0.48, 14.67], [9.3, -0.12, 14.72], [12.3, -0.72, 14.76], [15.26, -1.33, 14.77], [18.24, -1.92, 14.74], [1.36, -1.11, 14.7], [4.32, -1.72, 14.67], [7.33, -2.35, 14.65], [10.31, -2.94, 14.69], [13.26, -3.55, 14.74], [16.23, -4.14, 14.78], [16.25, 3.71, 14.76], [2.3, -3.9, 14.7], [5.3, -4.53, 14.68], [8.3, -5.14, 14.67], [11.3, -5.76, 14.7], [3.32, -6.74, 14.69], [6.29, -7.34, 14.66], [10.95, 0.42, 15.98], [13.93, -0.18, 16.0], [16.91, -0.79, 15.99], [5.98, -1.2, 15.91], [8.96, -1.8, 15.93], [11.95, -2.4, 15.98], [14.93, -3.0, 16.01], [17.91, -3.6, 16.0], [18.91, 1.42, 15.96], [4.0, -3.4, 15.93], [6.97, -4.01, 15.91], [9.96, -4.61, 15.93], [12.94, -5.21, 15.98], [12.94, 2.63, 16.01], [15.92, 2.03, 15.99], [19.9, -1.39, 15.96], [4.99, -6.22, 15.93], [7.97, -6.82, 15.91], [7.96, 1.01, 15.93], [17.92, 4.23, 15.96], [3.0, -0.59, 15.93], [9.61, 1.56, 17.22], [12.58, 0.97, 17.26], [15.57, 0.35, 17.24], [4.65, -0.06, 17.16], [7.61, -0.66, 17.15], [10.6, -1.26, 17.19], [13.6, -1.86, 17.24], [16.61, -2.46, 17.27], [17.61, 2.54, 17.21], [2.68, -2.3, 17.2], [5.66, -2.87, 17.19], [8.62, -3.46, 17.18], [11.6, -4.06, 17.21], [14.59, -4.67, 17.24], [14.61, 3.16, 17.25], [18.57, -0.28, 17.21], [3.67, -5.09, 17.17], [6.67, -5.68, 17.15], [9.64, -6.28, 17.17], [19.59, -3.08, 17.24], [1.68, 0.54, 17.19], [2.46, -1.87, 1.56], [5.44, -6.1, 1.53], [5.49, -1.92, 1.53], [8.46, -6.16, 1.52], [8.5, -1.95, 1.54], [11.46, -6.18, 1.6], [11.47, -1.94, 1.6], [11.44, 2.27, 1.73], [14.42, -1.9, 1.64], [14.42, 2.35, 1.73], [17.37, -1.86, 1.63], [17.38, 2.39, 1.64], [2.44, -6.06, 1.58], [2.5, 0.21, 3.61], [5.48, -4.02, 3.61], [5.48, 0.19, 3.6], [8.47, -4.03, 3.62], [8.47, 0.18, 3.65], [11.45, -4.03, 3.67], [11.45, 0.19, 3.73], [14.41, -4.01, 3.75], [14.43, 0.21, 3.75], [17.36, -3.99, 3.72], [17.4, 0.24, 3.72], [20.37, -3.98, 3.7], [2.47, -4.02, 3.69], [5.46, -6.14, 5.78], [5.5, -1.91, 5.71], [8.47, -6.12, 5.75], [8.45, -1.9, 5.76], [11.44, -6.11, 5.82], [11.44, -1.88, 5.84], [11.43, 2.33, 5.89], [14.42, -1.9, 5.89], [14.42, 2.32, 5.89], [17.43, -1.88, 5.9], [17.38, 2.35, 5.84], [2.5, -6.13, 5.88], [2.5, -1.92, 5.82], [5.43, -4.02, 7.85], [5.49, 0.25, 7.85], [8.44, -3.98, 7.78], [8.42, 0.23, 7.9], [11.43, -3.96, 7.9], [11.39, 0.24, 7.95], [14.42, -3.99, 7.98], [14.4, 0.18, 7.98], [17.49, -4.03, 8.0], [17.45, 0.22, 8.01], [2.58, -3.18, 8.98], [2.48, 0.13, 7.88], [5.28, -2.1, 10.11], [8.57, -6.02, 10.12], [8.17, -1.89, 10.11], [11.42, -6.0, 10.24], [11.22, -1.83, 10.18], [11.4, 2.36, 10.24], [14.39, -1.84, 10.27], [14.46, 2.26, 10.22], [17.45, -2.1, 10.27], [17.56, 2.16, 10.17], [2.67, -6.32, 10.17], [5.76, -6.37, 10.08], [20.4, -3.99, 7.91]]}, "run_times": ["search for forms and paths on the learned potential PET-MAD, 2 runs (302 atoms): 40 to 12,222 s each on 16 vCPUs (AMD EPYC 9755, Intel Xeon 6975P-C).", "r²SCAN relaxations of forms, paths and saddles in the DFT code, 29 runs (302 atoms): 21 to 167 s each on one H100.", "force constants on the learned potential PET-MAD, from which DFT's optimiser starts, 26 runs (302 atoms): 101 to 707 s each on 8 vCPUs (AMD EPYC 9755).", "search for forms and paths on the learned potential PET-MAD, 13 runs (127 to 302 atoms): 2 to 586 s each on 8 vCPUs (AMD EPYC 9755, Intel Xeon).", "r²SCAN single point, with a search for lower electronic states, in the DFT code, 18 runs (127 to 432 atoms): 35 to 208 s each on one H100.", "PBEsol stresses of the perfect crystal, for its lattice, in the DFT code (2 atoms): 5 s on 16 vCPUs (AMD EPYC).", "PBEsol single point, with a search for lower electronic states, in the DFT code, 5 runs (127 to 302 atoms): 22 to 43 s each on one H100.", "RPBE stresses of the perfect crystal, for its lattice, in the DFT code (2 atoms): 5 s on 16 vCPUs (AMD EPYC).", "RPBE single point, with a search for lower electronic states, in the DFT code, 5 runs (127 to 302 atoms): 22 to 44 s each on one H100.", "r²SCAN single point, with a search for lower electronic states, in the DFT code, 2 runs (128 to 303 atoms): 28 to 91 s each on one H200.", "PBEsol single point, with a search for lower electronic states, in the DFT code, 2 runs (128 to 303 atoms): 22 to 64 s each on one H200.", "RPBE single point, with a search for lower electronic states, in the DFT code, 2 runs (128 to 303 atoms): 21 to 47 s each on one H200.", "r²SCAN relaxations of forms, paths and saddles in the DFT code, 9 runs (127 atoms): 259 to 820 s each on 8 vCPUs (AMD EPYC 9755).", "r²SCAN single point, with a search for lower electronic states, in the DFT code (128 atoms): 307 s on 16 vCPUs (AMD EPYC).", "r²SCAN relaxation (127 atoms): 142 s on 8 vCPUs (AMD EPYC 9755).", "r²SCAN relaxation (431 atoms): 25 s on one H100."]}